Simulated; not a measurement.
{"series": "Ge adatoms on Si(111), with different endings", "what_changes": "the surface's ending", "about": "These values are gathered from the members' own records, and the series may have further members that aren't given here. A pair of members is compared in the methods that have both. The methods disagree on it if two put it in opposite orders, each by more than any stated margin, and it's otherwise too close to tell if one is within that margin. Signs are counted likewise. A percentage is null where the mean size is within the margin. Agreement between methods doesn't show that they're right.", "quantities": [{"quantity": "adsorption energy, in eV", "methods_and_checks": ["Plane-wave PAW in the DFT code. Sites and paths were searched on a learned potential that was corrected to each member's first method, and were converged in every semilocal one, while any hybrid's values are single points. An adsorption energy is from the clean slab and the free atom, and is negative where the atom binds. Against 26 measured adsorption energies of metal atoms, nearly all on metals, r²SCAN+rVV10's median error is 26% (0.53 eV; always guessing the measured median gives 15%), and it binds too strongly in 21. That misses our mark of 10%."], "members": [{"member": "Si(111), with one CH₃ on each top Si atom", "note": "Its own record lists a doubt, and the adatom is only metastable on the surface. The search's lowest site opens no bond of the surface's caps. A separate start, with the atom inside one of the surface's bonds to H, ended with one C–H bond open, 0.79 eV lower in r²SCAN+rVV10. So any barriers are those of a metastable adatom, and the barrier to that reaction wasn't calculated. Any adsorption energy in this series is that of the opened structure.", "r²SCAN+rVV10": -1.212, "rev-vdW-DF2": -1.226, "PBEsol": -1.433}, {"member": "Si(111), with one Cl on each top Si atom", "note": "Its own record lists a doubt, and the adatom is only metastable on the surface. A rearranged structure has an adsorption energy of -2.49 eV in r²SCAN+rVV10.", "r²SCAN+rVV10": -0.959, "rev-vdW-DF2": -1.253, "PBEsol": -1.586, "HSE06+D3(BJ)": -1.096}, {"member": "Si(111), with one F on each top Si atom", "note": "Its own record lists a doubt, and the adatom is only metastable on the surface. A rearranged structure has an adsorption energy of -2.11 eV in r²SCAN+rVV10.", "r²SCAN+rVV10": -0.89, "rev-vdW-DF2": -0.963, "PBEsol": -1.212, "HSE06+D3(BJ)": -0.909}, {"member": "Si(111), with one H on each top Si atom", "note": "Its own record lists a doubt. Its lowest site has opened a bond of the surface's caps.", "r²SCAN+rVV10": -2.001, "rev-vdW-DF2": -2.025, "PBEsol": -2.307, "HSE06+D3(BJ)": -2.101}], "agreement": {"margin": 0.02, "all methods": {"on_each_member's_sign": {"agree": 4, "disagree": 0}, "on_each_pair's_order": {"agree": 5, "disagree": 1}}, "rev-vdW-DF2 against r²SCAN+rVV10": {"on_each_member's_sign": {"agree": 4, "disagree": 0}, "on_each_pair's_order": {"agree": 5, "disagree": 1}, "mean_difference": -0.101, "mean_absolute_difference_as_percent_of_the_mean_size": 8.0, "mean_absolute_difference_in_changes_between_members_as_percent_of_their_mean_size": 24.8}, "PBEsol against r²SCAN+rVV10": {"on_each_member's_sign": {"agree": 4, "disagree": 0}, "on_each_pair's_order": {"agree": 5, "disagree": 1}, "mean_difference": -0.369, "mean_absolute_difference_as_percent_of_the_mean_size": 29.2, "mean_absolute_difference_in_changes_between_members_as_percent_of_their_mean_size": 34.4}, "HSE06+D3(BJ) against r²SCAN+rVV10": {"on_each_member's_sign": {"agree": 3, "disagree": 0}, "on_each_pair's_order": {"agree": 3, "disagree": 0}, "mean_difference": -0.0853, "mean_absolute_difference_as_percent_of_the_mean_size": 6.6, "mean_absolute_difference_in_changes_between_members_as_percent_of_their_mean_size": 10.6}}}, {"quantity": "barrier for hopping, in the easiest direction, in eV", "methods_and_checks": ["Plane-wave PAW in the DFT code. Sites and paths were searched on a learned potential that was corrected to each member's first method, and were converged in every semilocal one, while any hybrid's values are single points. A barrier for hopping is the highest saddle on the lowest route that was found from the adatom's lowest site to a copy of it, less that site's energy. On flat faces, mostly of metals, r²SCAN+rVV10's barriers have a median error of 26% against 87 measurements, which misses our mark of 20%. Only 9 of them weren't on metals."], "members": [{"member": "Si(111), with one F on each top Si atom", "note": "Its own record lists a doubt, and the adatom is only metastable on the surface. A rearranged structure has an adsorption energy of -2.11 eV in r²SCAN+rVV10.", "r²SCAN+rVV10": 0.176, "rev-vdW-DF2": 0.161, "PBEsol": 0.192, "HSE06": 0.165}, {"member": "Si(111), with one H on each top Si atom", "note": "Its own record lists a doubt. Its lowest site has opened a bond of the surface's caps.", "r²SCAN+rVV10": 1.061, "rev-vdW-DF2": 0.999, "PBEsol": 0.793, "HSE06": 1.138}], "agreement": {"margin": 0.02, "all methods": {"on_each_member's_sign": {"agree": 2, "disagree": 0}, "on_each_pair's_order": {"agree": 1, "disagree": 0}}, "rev-vdW-DF2 against r²SCAN+rVV10": {"on_each_member's_sign": {"agree": 2, "disagree": 0}, "on_each_pair's_order": {"agree": 1, "disagree": 0}, "mean_difference": -0.0385, "mean_absolute_difference_as_percent_of_the_mean_size": 6.2, "mean_absolute_difference_in_changes_between_members_as_percent_of_their_mean_size": 5.3}, "PBEsol against r²SCAN+rVV10": {"on_each_member's_sign": {"agree": 2, "disagree": 0}, "on_each_pair's_order": {"agree": 1, "disagree": 0}, "mean_difference": -0.126, "mean_absolute_difference_as_percent_of_the_mean_size": 23.0, "mean_absolute_difference_in_changes_between_members_as_percent_of_their_mean_size": 32.1}, "HSE06 against r²SCAN+rVV10": {"on_each_member's_sign": {"agree": 2, "disagree": 0}, "on_each_pair's_order": {"agree": 1, "disagree": 0}, "mean_difference": 0.033, "mean_absolute_difference_as_percent_of_the_mean_size": 7.1, "mean_absolute_difference_in_changes_between_members_as_percent_of_their_mean_size": 9.9}}}]}